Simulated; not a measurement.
{"material": "amorphous SiO₂/largely crystalline HfO₂ with an oxide layer of 75% Ac and 25% Y", "family": "dipole layers between amorphous silica and largely crystalline hafnia", "design": {"dopant": "Y", "codopant": "Ac", "share": 75}, "added_cations_1e14_per_cm2": {"Ac": 5.44, "Y": 1.81}, "method": "Learned potentials made this structure. NEP89 quenched the two films, and PET-MAD relaxed them, and then, with every mass set to 25 u, melted the middle of the stack at 5000 K, held it at 3200 K for 4.5 ps, cooled it to 1400 K in 9 ps and then to 100 K, and relaxed it. r²SCAN at 500 eV (PAW, Γ point, dipole correction) then relaxed it for up to 12 steps, towards 0.12 eV/Å. Atoms tagged 0 stayed where the potentials put them, and those tagged 2 moved as one body. The undoped stacks' and crystalline oxides' values were calculated beforehand in the DFT code, with the same PAW files. A threshold shift is the vacuum step of a blank, which is the same stack with a layer of HfO₂, less this stack's.", "check_against_measurements": "This method missed its check: for six elements, differences between mean shifts were 0.32 V off, where 0.25 was allowed and predicting no change gives 0.44. That supports a large change's direction, and not its size. The other quantities are unchecked. No measured shift was compared for Ac. Measured with Y alone, in other stacks: −0.14 V for 0.1 nm of its oxide, and −0.22 V for 0.7 nm (Zheng et al., IEEE Transactions on Electron Devices, 2022).", "limits": "There is no silicon channel, gate metal or fixed charge, and the layer was put at the interface by hand. The potentials have no explicit long-range electrostatics. PET-MAD's energies favour large dipoles more than r²SCAN's do, so it probably exaggerates differences between layers. The slab's free faces can set its gap. The melt's height is fixed by an assumed volume for each oxide, which the added thickness mostly repeats.", "note": "This is one small glass. Its step scatters from glass to glass by 0.6 to 1.2 V, depending on the layer, so only the mean of many is a prediction. A state's shares are as the DFT code divides it among the atoms, and another division would give other shares.", "zero_of_the_shifts": "The blank only adds HfO₂ to HfO₂, which should shift nothing, yet its vacuum step lies 0.26 ± 0.05 V from that of the stack with no layer, for an unknown cause. So the zero of these shifts is unsure by about that much, and those from the blank were mostly more negative than the measured ones.", "threshold_shift_of_all_cells_V": {"mean": -0.555, "standard_error": 0.07, "cells": 128, "mean_from_the_stack_with_no_layer": -0.291}, "r2SCAN": {"vacuum_step_hafnia_less_silica_eV": -1.281, "slab_gap_eV": 3.301, "highest_filled_state_shares": {"Si": 0.01, "O": 0.96, "Hf": 0.02, "Ac": 0.02, "Y": 0.0}, "lowest_empty_state_shares": {"Si": 0.0, "O": 0.46, "Hf": 0.54, "Ac": 0.0, "Y": 0.0}, "threshold_shift_V": 0.04, "largest_force_left_eV_per_angstrom": 0.074, "dopants": {"Ac": {"effective_coordination_number": 5.95, "oxygen_bond_angstrom": 2.572, "share_of_its_oxygens_on_Si": 0.44, "share_of_its_oxygens_on_Hf": 0.67}, "Y": {"effective_coordination_number": 4.87, "oxygen_bond_angstrom": 2.244, "share_of_its_oxygens_on_Si": 0.56, "share_of_its_oxygens_on_Hf": 0.33}}, "Si_O_Si_bridges": 40, "oxygens_on_one_Si": 16, "O_O_bonds": 0}, "structure_from_the_learned_potentials": {"cell_angstrom": [10.5, 10.5, 30.0], "elements": "Si Si O O O O Si Si O Si Si Si O O Si O O O O O Si Si Si O Si Si O O Si Si O Si O O O O O Si Si O O O O O O O O O O O Si O Si O O O Si O O O Si O O O O O O O O Si Si O O O O O Hf Hf Hf O O O Hf O O O O O Hf O Hf O Hf O O O O Hf O O Hf O Hf Hf Hf O O Hf Hf O Hf O O O O O Hf O O O O O Hf Hf Hf O Hf O Hf O O O O O O Hf O O O O O Hf O Hf Ac O Ac O Ac O O O O O O Ac Ac Y O Y Ac O O O", "tags": "11101110100010000010101010011111000100001110011001001010010111100110010111211111121212222121212112221222111211222212111221212112221111222222112111111111111111111111", "positions_angstrom": [[1.693, 1.809, 11.303], [8.186, 1.012, 9.313], [1.896, 5.731, 9.685], [2.651, 1.291, 7.324], [4.41, 0.028, 13.65], [6.868, 9.981, 15.521], [3.057, 10.376, 12.792], [8.625, 1.405, 6.214], [5.999, 1.964, 16.753], [2.862, 2.906, 7.254], [1.826, 6.92, 8.607], [10.411, 3.842, 6.164], [5.91, 6.804, 11.796], [6.499, 3.457, 7.488], [7.624, 4.631, 7.532], [4.256, 3.054, 6.333], [7.015, 5.874, 6.708], [8.949, 10.359, 5.792], [7.604, 7.94, 10.189], [7.37, 8.236, 5.666], [0.693, 5.894, 15.349], [3.783, 0.12, 7.361], [2.774, 4.424, 10.05], [3.461, 9.398, 6.33], [7.084, 7.925, 11.717], [7.291, 8.768, 8.872], [8.755, 1.414, 7.857], [1.886, 6.778, 15.981], [8.642, 6.672, 13.921], [7.734, 3.918, 10.383], [9.437, 9.773, 14.946], [5.308, 5.27, 11.903], [2.096, 7.242, 5.461], [6.136, 8.044, 7.982], [7.091, 1.838, 5.728], [3.042, 2.459, 14.806], [9.135, 4.276, 7.077], [0.604, 6.722, 5.948], [6.324, 7.329, 6.518], [3.176, 3.6, 8.713], [0.444, 1.796, 12.326], [10.239, 5.352, 16.575], [7.396, 2.329, 9.952], [7.843, 4.937, 9.095], [9.776, 2.42, 5.582], [6.829, 9.434, 12.188], [1.683, 8.385, 9.422], [1.421, 3.504, 6.747], [3.222, 7.095, 7.784], [8.483, 7.502, 12.518], [3.409, 7.758, 6.306], [8.639, 8.682, 7.913], [8.177, 9.019, 15.653], [4.869, 7.239, 5.797], [3.19, 9.41, 11.432], [10.0, 7.893, 5.683], [8.78, 8.806, 6.264], [1.602, 0.541, 10.196], [7.026, 10.352, 9.12], [6.396, 4.184, 11.303], [1.868, 3.289, 15.535], [5.419, 5.449, 16.754], [1.847, 3.343, 10.823], [5.224, 0.85, 7.137], [3.758, 9.966, 8.822], [8.032, 5.216, 13.824], [4.012, 4.975, 10.937], [0.204, 5.249, 5.328], [0.657, 6.54, 7.566], [2.558, 9.691, 9.934], [5.748, 2.313, 6.616], [9.174, 0.465, 10.414], [3.407, 1.135, 19.73], [6.161, 2.276, 20.447], [7.9, 2.408, 24.667], [1.168, 4.49, 14.552], [7.548, 1.778, 18.87], [2.292, 9.854, 19.547], [7.599, 9.077, 18.894], [3.73, 9.768, 16.002], [2.943, 1.378, 17.126], [2.65, 5.913, 24.661], [9.074, 6.814, 21.097], [10.342, 2.411, 24.61], [8.54, 8.816, 17.198], [7.902, 5.907, 24.662], [2.644, 9.412, 24.664], [10.296, 7.664, 22.653], [9.047, 7.66, 24.24], [8.37, 3.324, 15.34], [6.46, 9.408, 23.14], [1.0, 2.384, 21.006], [9.048, 0.657, 24.242], [0.527, 5.928, 20.893], [7.573, 4.155, 22.85], [3.873, 6.641, 19.295], [0.381, 3.659, 18.686], [3.794, 0.659, 24.24], [5.046, 0.658, 22.655], [7.575, 0.656, 22.854], [4.385, 1.148, 15.634], [5.046, 7.657, 22.653], [3.794, 7.661, 24.237], [3.796, 4.16, 24.241], [10.249, 0.777, 20.549], [8.626, 5.16, 20.23], [10.252, 6.699, 14.265], [1.21, 5.913, 23.134], [7.567, 1.405, 15.435], [6.381, 6.176, 21.018], [6.46, 5.907, 23.139], [7.574, 7.659, 22.852], [5.046, 4.158, 22.657], [10.297, 0.659, 22.654], [3.875, 9.286, 20.609], [10.343, 5.912, 24.607], [2.249, 2.521, 18.598], [0.947, 9.579, 20.97], [6.206, 0.184, 18.778], [2.324, 7.663, 22.846], [2.325, 0.662, 22.848], [8.644, 0.156, 19.571], [6.459, 2.405, 23.14], [9.482, 3.464, 17.02], [1.208, 9.412, 23.134], [8.905, 2.385, 20.406], [5.149, 0.514, 20.484], [10.338, 9.412, 24.609], [1.211, 2.411, 23.136], [2.649, 2.412, 24.666], [5.913, 2.15, 14.331], [7.834, 3.681, 18.151], [9.086, 8.021, 19.706], [2.13, 8.585, 18.071], [5.085, 9.408, 24.607], [9.047, 4.156, 24.237], [5.091, 2.408, 24.614], [5.093, 5.912, 24.613], [7.895, 9.408, 24.672], [2.325, 4.161, 22.85], [6.436, 9.307, 20.995], [10.132, 3.947, 20.563], [10.297, 4.157, 22.651], [5.104, 7.662, 20.501], [6.044, 1.183, 12.172], [2.326, 4.001, 16.923], [1.702, 5.96, 18.523], [0.527, 2.372, 15.882], [1.266, 10.173, 16.132], [9.004, 3.939, 11.331], [6.01, 7.881, 18.652], [7.822, 7.552, 15.027], [5.016, 4.975, 13.436], [0.901, 0.74, 18.843], [3.267, 3.998, 19.347], [4.394, 7.64, 16.754], [9.773, 10.102, 12.463], [6.236, 4.361, 15.064], [8.736, 1.456, 17.159], [9.536, 3.334, 13.269], [5.579, 4.609, 19.139], [8.306, 1.418, 13.4], [3.082, 1.393, 12.066], [1.706, 10.04, 13.613]]}, "structure_after_r2SCAN": {"cell_angstrom": [10.5, 10.5, 30.0], "elements": "Si Si O O O O Si Si O Si Si Si O O Si O O O O O Si Si Si O Si Si O O Si Si O Si O O O O O Si Si O O O O O O O O O O O Si O Si O O O Si O O O Si O O O O O O O O Si Si O O O O O Hf Hf Hf O O O Hf O O O O O Hf O Hf O Hf O O O O Hf O O Hf O Hf Hf Hf O O Hf Hf O Hf O O O O O Hf O O O O O Hf Hf Hf O Hf O Hf O O O O O O Hf O O O O O Hf O Hf Ac O Ac O Ac O O O O O O Ac Ac Y O Y Ac O O O", "tags": "11101110100010000010101010011111000100001110011001001010010111100110010111211111121212222121212112221222111211222212111221212112221111222222112111111111111111111111", "positions_angstrom": [[1.756, 1.716, 11.297], [8.202, 1.002, 9.308], [1.903, 5.714, 9.678], [2.651, 1.291, 7.324], [4.476, -0.261, 13.533], [6.9, 9.568, 15.334], [3.09, 10.196, 12.732], [8.625, 1.405, 6.214], [6.143, 1.357, 16.773], [2.862, 2.906, 7.254], [1.826, 6.92, 8.607], [10.411, 3.842, 6.164], [5.941, 6.707, 11.782], [6.499, 3.457, 7.488], [7.624, 4.631, 7.532], [4.256, 3.054, 6.333], [7.015, 5.874, 6.708], [8.949, 10.359, 5.792], [7.617, 7.873, 10.137], [7.37, 8.236, 5.666], [0.724, 5.343, 15.266], [3.783, 0.12, 7.361], [2.777, 4.4, 10.066], [3.461, 9.398, 6.33], [7.202, 7.715, 11.691], [7.291, 8.768, 8.872], [8.755, 1.414, 7.857], [1.923, 6.227, 15.854], [8.692, 6.238, 13.751], [7.757, 3.869, 10.361], [9.466, 9.296, 14.799], [5.328, 5.183, 11.893], [2.096, 7.242, 5.461], [6.136, 8.044, 7.982], [7.091, 1.838, 5.728], [3.128, 1.938, 14.764], [9.135, 4.276, 7.077], [0.604, 6.722, 5.948], [6.324, 7.329, 6.518], [3.176, 3.6, 8.713], [0.507, 1.625, 12.293], [10.295, 4.814, 16.512], [7.38, 2.298, 9.906], [7.843, 4.937, 9.095], [9.776, 2.42, 5.582], [7.078, 9.206, 12.252], [1.645, 8.379, 9.38], [1.421, 3.504, 6.747], [3.222, 7.095, 7.784], [8.599, 7.099, 12.356], [3.409, 7.758, 6.306], [8.639, 8.682, 7.913], [8.173, 8.57, 15.47], [4.869, 7.239, 5.797], [3.229, 9.277, 11.339], [10.0, 7.893, 5.683], [8.78, 8.806, 6.264], [1.631, 0.49, 10.152], [7.026, 10.352, 9.12], [6.42, 4.134, 11.266], [1.932, 2.743, 15.474], [5.47, 4.882, 16.653], [1.917, 3.265, 10.85], [5.224, 0.85, 7.137], [3.758, 9.966, 8.822], [8.032, 4.802, 13.66], [4.019, 4.953, 10.932], [0.204, 5.249, 5.328], [0.657, 6.54, 7.566], [2.56, 9.646, 9.898], [5.748, 2.313, 6.616], [9.195, 0.413, 10.37], [3.418, 0.458, 19.655], [6.221, 1.564, 20.363], [7.861, 1.704, 24.551], [1.2, 3.932, 14.488], [7.546, 1.099, 18.658], [2.311, 9.206, 19.479], [7.583, 8.386, 18.745], [3.761, 9.241, 15.812], [3.077, 0.827, 17.068], [2.611, 5.209, 24.544], [8.963, 6.106, 20.98], [10.303, 1.707, 24.494], [8.473, 8.269, 17.018], [7.863, 5.203, 24.546], [2.604, 8.708, 24.548], [10.256, 6.96, 22.537], [9.008, 6.956, 24.123], [8.446, 2.915, 15.273], [6.421, 8.704, 23.023], [0.984, 1.689, 20.906], [9.008, -0.047, 24.126], [0.479, 5.226, 20.81], [7.534, 3.451, 22.734], [3.892, 5.937, 19.265], [0.434, 3.056, 18.608], [3.755, -0.044, 24.124], [5.007, -0.046, 22.539], [7.536, -0.048, 22.737], [4.489, 0.61, 15.591], [5.007, 6.954, 22.537], [3.755, 6.957, 24.12], [3.757, 3.456, 24.125], [10.228, 0.089, 20.401], [8.593, 4.446, 20.114], [10.279, 6.116, 14.154], [1.171, 5.209, 23.017], [7.65, 0.983, 15.31], [6.464, 5.56, 20.927], [6.421, 5.203, 23.022], [7.535, 6.956, 22.735], [5.007, 3.455, 22.54], [10.258, -0.044, 22.538], [3.886, 8.61, 20.529], [10.304, 5.208, 24.491], [2.301, 1.908, 18.54], [0.927, 8.891, 20.867], [6.194, -0.511, 18.647], [2.285, 6.96, 22.729], [2.286, -0.041, 22.732], [8.665, -0.532, 19.36], [6.42, 1.702, 23.024], [9.551, 2.911, 16.955], [1.168, 8.709, 23.018], [8.928, 1.686, 20.232], [5.174, -0.151, 20.358], [10.299, 8.709, 24.493], [1.172, 1.708, 23.02], [2.61, 1.708, 24.549], [5.98, 1.792, 14.325], [7.902, 3.046, 18.065], [9.032, 7.283, 19.566], [2.228, 7.998, 17.966], [5.046, 8.704, 24.491], [9.008, 3.453, 24.121], [5.052, 1.704, 24.497], [5.054, 5.208, 24.497], [7.856, 8.705, 24.556], [2.286, 3.458, 22.734], [6.454, 8.64, 20.892], [10.116, 3.264, 20.452], [10.258, 3.454, 22.535], [5.106, 7.0, 20.381], [6.119, 0.893, 12.081], [2.372, 3.443, 16.865], [1.724, 5.347, 18.449], [0.617, 1.807, 15.853], [1.286, 9.711, 16.073], [9.07, 3.803, 11.242], [5.996, 7.2, 18.54], [7.827, 7.112, 14.819], [5.045, 4.848, 13.42], [0.931, 0.085, 18.731], [3.344, 3.31, 19.298], [4.342, 7.066, 16.557], [9.857, 9.848, 12.351], [6.297, 3.976, 14.926], [8.846, 0.896, 17.008], [9.56, 3.057, 13.179], [5.673, 4.002, 18.969], [8.368, 1.129, 13.297], [3.134, 1.233, 12.039], [1.738, 9.803, 13.506]]}, "run_times": ["melt and quench of 2 cells with the learned potential PET-MAD, 64 runs (164 atoms): 2,298 to 8,428 s each on 4 vCPUs (AMD EPYC, Intel Xeon).", "r²SCAN relaxation, 128 runs (164 atoms): 363 to 3,059 s each on 16 vCPUs (AMD EPYC, Intel Xeon).", "HSE06 single point, 4 runs (164 atoms): 1,008 to 1,417 s each on 16 vCPUs (AMD EPYC, Intel Xeon)."]}